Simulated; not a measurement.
{"formula": "Cd2TcI8", "space_group": "C2/m", "property": "magnetic ground state among collinear orders", "method": {"name": "r²SCAN+rVV10", "program": "dft", "known_error": "On insulators without a U in our tests, it told rightly whether a magnet has a net moment or is an antiferromagnet in 124 of 135, missed measured ordered moments by 0.4 μB on average, and gave an order to 9 of 22 that really have none. Its competing phases and elements may have used any of our builds. Put on one zero, their energies agreed within 0.13 meV per atom in nine of ten, but about one magnetic run in fifty ended in another state."}, "notes": ["The moments are spins alone, and a site's is that within a sphere whose radius is about 0.4 of its atom's shortest bond. That holds only a third to three quarters of a 4d or 5d ion's spin.", "The values with spin–orbit coupling rest on a further run, with no atom moved and the spins started along c. All the others leave it out.", "Without a U, the gap in r²SCAN+rVV10 of a compound with moments on an open d shell can be several times too narrow.", "With spin–orbit coupling a gap in r²SCAN+rVV10 is usually too narrow, so it needn't be nearer the real one than the gap without."], "caution": "Some of these results are doubtful; see the notes after them.", "structure": {"cell": {"a": 15.019, "b": 8.041, "c": 7.095, "beta": 91.81}, "sites": [["Cd", "4i", 0.1623, 0, 0.4511], ["Tc", "2a", 0, 0, 0], ["I", "4i", 0.1667, 0, 0.8461], ["I", "4i", 0.3331, 0, 0.3412], ["I", "8j", 0.0591, 0.2441, 0.2431]], "relaxed_in": "r²SCAN+rVV10", "starting_structure": "a calculated one from the Alexandria database"}, "values": {"magnetic_order": "antiferromagnetic", "kind_of_order_is_decided_in_this_method": true, "net_moment_μB_per_formula_unit": 0.0, "site_moments_μB": {"Tc": [2.32, -2.32]}, "with_spin_orbit": {"sizes_of_spin_moments_μB": {"Tc": 2.3}}, "without_it_on_the_same_k_points": {"sizes_of_spin_moments_μB": {"Tc": 2.32}}, "list_of_orders": [{"order": "the ground state's order (spins opposed in all of the Tc–Tc pairs at 7.10 Å, all at 8.05 Å and half at 8.52 Å)", "energy_meV_per_magnetic_atom": -12.7}, {"order": "spins opposed in all of the Tc–Tc pairs at 7.10 Å, none at 8.05 Å and all at 8.52 Å", "energy_meV_per_magnetic_atom": -11.4}, {"order": "spins opposed in all of the Tc–Tc pairs at 7.10 Å, none at 8.05 Å and none at 8.52 Å", "energy_meV_per_magnetic_atom": -9.4}, {"order": "spins opposed in none of the Tc–Tc pairs at 7.10 Å, all at 8.05 Å and half at 8.52 Å", "energy_meV_per_magnetic_atom": -2.3}, {"order": "parallel spins", "energy_meV_per_magnetic_atom": 0}]}, "ground_state": {"method": "r²SCAN+rVV10", "program": "dft", "energy_above_hull_meV_per_atom": 75}, "notes_on_the_results": {"notes": ["By their coarse meshes of k-points, the list's energies can be several meV off.", "Spins are opposed in all of the Tc–Tc pairs at 7.09 Å and in all at 8.04 Å. The spins form alternating (1 1 −1) layers, 5.1 Å apart. With its spins parallel, the net moment is 3.00 μB per formula unit, which counts the spin outside the spheres too.", "This is the lowest state found from 11 collinear starts. The list's distances and energies, per Tc, are from rougher runs with fewer k-points, on the structure relaxed from parallel spins. With the two compared states relaxed and with the full k-points, this state lies 12.8 meV per Tc below parallel spins. The list leaves out further states, from −1.7 up.", "The ground state's band edges weren't searched for again with spin–orbit coupling, so its gap with that may be too wide."]}}